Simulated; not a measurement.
{"formula": "BeFe2PaO6", "space_group": "P1", "property": "refractive index and optical absorption", "method": {"name": "r²SCAN+U by independent particles, moved to HSE06's gap, without excitons, local fields, phonons or spin–orbit coupling", "program": "dft", "known_error": "We have no test on magnets, and in our tests on 54 other crystals with direct gaps over 1.2 eV, it missed the refractive index measured below the gap by 3% on average."}, "notes": ["In a magnet one shift for all transitions is crude, and those within an ion's own shell, which colour many such crystals, are missing. If p, d or f levels of Pa form a band edge, spin–orbit coupling mixes them, which can brighten a weak or forbidden transition, though not one that parity forbids, and can shrink the spread between polarisations. r²SCAN+U misplaces the f levels of Pa, so the transitions from or to them are unreliable.", "The onsets share the error of HSE06's gap. In our tests on 44 magnetic insulators of 3d metals, HSE06 missed the measured gap, mostly an edge of absorption, by 0.7 eV on average, and was usually too wide.", "The remaining notes are on the crystal's structure and ground state.", "Few compounds of Pa have been made, so a missing competing phase is likelier than usual.", "In our tests on oxides, the gap in r²SCAN with a U missed measured ones by 0.5 eV on average, and was about as often too wide as too narrow.", "r²SCAN+U can choose the wrong magnetic order, or give one to a crystal that really has none."], "caution": "Some of these results are doubtful; see the notes after them.", "structure": {"cell": {"a": 4.651, "b": 5.332, "c": 5.592, "alpha": 62.24, "beta": 65.53, "gamma": 79.1}, "sites": [["Be", "1a", 0, 0, 0], ["Fe", "1a", 0.4282, 0.3833, 0.1105], ["Fe", "1a", 0.6106, 0.0407, 0.734], ["Pa", "1a", 0.2681, 0.6761, 0.5344], ["O", "1a", 0.0864, 0.0126, 0.6675], ["O", "1a", 0.1667, 0.7156, 0.1695], ["O", "1a", 0.1685, 0.2832, 0.946], ["O", "1a", 0.5741, 0.3824, 0.3906], ["O", "1a", 0.6236, 0.0121, 0.1404], ["O", "1a", 0.6679, 0.6504, 0.7217]], "relaxed_in": "r²SCAN+U (U = 2.5 eV on Fe)", "starting_structure": "a calculated one from the Alexandria database"}, "values": {"refractive_index_at_long_wavelengths": 2.21, "electronic_permittivity": 4.89, "refractive_index_at_589_nm": 2.43, "refractive_index_at_589_nm_by_polarisation": {"at 30° from a": 2.23, "at 54° from c": 2.38, "at 29° from b": 2.66}, "birefringence_at_long_wavelengths": 0.194, "birefringence_at_589_nm": 0.432, "abbe_number": null, "onset_of_direct_absorption_at_1_per_μm_eV": 1.92, "onset_above_band_gap_eV": 0.03, "onset_of_direct_absorption_at_10_per_μm_eV": 3.45, "direct_absorption_at_589_nm_per_μm": 2.2, "efficiency_of_an_ideal_solar_cell_0.5_μm_thick_by_direct_absorption_percent": 17.1}, "ground_state": {"method": "r²SCAN+U", "program": "dft", "energy_above_hull_meV_per_atom": 164, "magnetic_order": "antiferromagnetic"}, "notes_on_the_results": {"notes": ["Every transition is moved up by 0.59 eV, which makes the least direct gap 1.91 eV, as in HSE06. That is also its band gap, to within 0.02 eV.", "The transition across r²SCAN+U's least direct gap is forbidden or nearly so: its Kane energy 2|p|²/m is under 0.01 eV. No transition at that point up to 3.0 eV higher has a mean Kane energy of 1 eV.", "Some polarisation reaches 1 per μm at 1.91 eV, and each has done so by 2.58 eV. But they don't all reach it at once until 3.11 eV.", "Up to 9 eV, the mean ε₂, smoothed by 0.1 eV, has peaks of 0.53 at 2.2 eV and 4.1 at 5.8 eV.", "Light of 589 nm lies above the direct gap, so the index there is the real part of a complex one, which we haven't tested and which can change fast with the wavelength. The mean index rises by 0.0330 from 656 to 486 nm, for an Abbe number of 43.3, which doesn't count, since the crystal absorbs at or near those wavelengths.", "Sunlight (AM1.5G) offers 17.2 mA/cm² above the band gap of 1.89 eV, of which a film 500 nm thick on a mirror, with no reflection at its front, absorbs 11.7. With only the radiative loss of a perfect absorber with that gap, a film's efficiency would be 17.1%.", "The remaining notes are on the crystal's structure and ground state.", "The lowest calculated mixture of competing phases rests on the fitted energy of Fe, with which that metal's compounds are usually off by 0.1 eV for each of its atoms, and seldom by over 0.3. Alloys and other metal-rich compounds of Fe are left out in r²SCAN+U, and one of them might lower the mixture."]}, "run_times": {"this_property": ["HSE06 single point with band energies (20 atoms, 40 k-points, bands at 4 k-points, spin-polarised): 10 min on 16 vCPUs (Intel Xeon).", "r²SCAN+U single point with independent-particle optics, 2 runs (20 atoms, 196 k-points, spin-polarised): 5.2 min (1 k-point for the optics, 69 empty bands) and 26 min (97 empty bands, k·p interpolation between the k-points) on 16 vCPUs (Intel Xeon).", "Together these used 11 vCPU-hours."]}}